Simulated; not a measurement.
{"formula": "AgAlP2S6", "space_group": "Fdd2", "property": "spin–orbit splittings at the band edges", "method": {"name": "r²SCAN with spin–orbit coupling", "program": "dft", "known_error": "In our tests on 11 semiconductors with no atom heavier than tellurium, r²SCAN's split-off energies were typically 5% under the measured ones (in Carrier and Wei, arXiv:cond-mat/0403409), while its gaps are usually too narrow, and its spin splittings have had only one test against measurement (Sakano et al., arXiv:1205.3005)."}, "notes": ["The bands, and so the gap, were made self-consistent with spin–orbit coupling, with no atom moved.", "Coordinates of k are in the reciprocal axes of the conventional cell.", "The remaining notes are on the crystal's structure and ground state.", "r²SCAN puts Cu's and Ag's filled d levels too high, so such a compound's gap is typically 0.6 to 1.1 eV too narrow, and can close."], "values": {"r²SCAN_gap_without_the_coupling_eV": 2.47, "r²SCAN_gap_with_the_coupling_eV": 2.46, "valence_top_at": "near k = (0.19, 0.03, 0.03)", "conduction_bottom_at": "Γ", "valence_spin_splitting_meV": 2, "conduction_spin_splitting_meV": 0, "conduction_spin_splitting_coefficient_α_eV_Å": "under 0.05"}, "structure": {"cell": {"a": 7.941, "b": 10.835, "c": 20.786}, "sites": [["Ag", "8a", 0, 0, 0], ["Al", "8a", 0, 0, 0.3304], ["P", "16b", 0.1132, 0.4408, 0.671], ["S", "16b", 0.0054, 0.2762, 0.8421], ["S", "16b", 0.0205, 0.2442, 0.5043], ["S", "16b", 0.0297, 0.265, 0.6643]], "relaxed_in": "r²SCAN", "starting_structure": "a guess, made by putting other elements into another crystal's structure, and relaxing or resizing it with learned potentials"}, "ground_state": {"method": "r²SCAN", "program": "dft", "energy_above_hull_meV_per_atom": 0, "magnetic_order": "none"}, "notes_on_the_results": {"notes": ["Without the coupling, neither edge is a threefold level that lies clear of the other bands, so no split-off energy is given.", "Spins at the valence edge: the band's two branches lie 1.8 meV apart. The edge lies 0.155 Å⁻¹ from Γ, where time reversal makes them meet, and 3.0 meV higher than the band there. That is more than the splitting, so the edge has been moved by something else, and no linear coefficient describes it.", "Spins at the conduction edge: the band's two branches lie within 1 meV of each other. Near Γ they have no splitting that is linear in k, or one with a coefficient under 0.05 eV Å. The fit gives about 0.009, which is too small to be resolved here."]}, "run_times": {"this_property": ["r²SCAN+SOC single point with band energies (20 atoms, 32 k-points, with a search for the band edges over many further k-points): 90 s on 16 vCPUs (AMD EPYC)."]}}